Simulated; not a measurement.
{"formula": "Ba2Pt4In3Ge", "space_group": "P-4m2", "property": "electric field gradients and quadrupole couplings", "method": {"name": "r²SCAN", "program": "dft", "known_error": "These runs use's own PAW data, which differ from the ground state's."}, "notes": ["The gradients are for atoms at rest. Vzz is the tensor's principal value of largest size. A coupling is the size of eQVzz/h, for the isotope's tabulated quadrupole moment Q (Stone, IAEA, INDC(NDS)-0833, 2021). A site's number counts its element's sites in the structure's order.", "Spin–orbit coupling is left out, which can move the gradients at and beside Pt and In. In our tests it moved some heavy elements' by next to nothing, and Bi's in Bi₂Se₃ by over half."], "caution": "Some of these results are doubtful; see the notes after them.", "structure": {"cell": {"a": 4.785, "c": 10.347}, "sites": [["Ba", "2g", 0, 0.5, 0.2443], ["Pt", "1a", 0, 0, 0], ["Pt", "1b", 0.5, 0.5, 0], ["Pt", "2g", 0, 0.5, 0.6122], ["In", "1c", 0.5, 0.5, 0.5], ["In", "2g", 0, 0.5, 0.8756], ["Ge", "1d", 0, 0, 0.5]], "relaxed_in": "r²SCAN", "starting_structure": "a calculated one from the Alexandria database"}, "values": {"sites": {"Ba": {"Vzz_1e21_V_per_m2": 2.03, "asymmetry": 0.93, "isotope": "137Ba", "quadrupole_coupling_size_MHz": 11.6, "highest_NQR_line_MHz": 6.58}, "Pt1": {"Vzz_1e21_V_per_m2": 19.5, "asymmetry": 0.0, "Vzz_axis": "along c"}, "Pt2": {"Vzz_1e21_V_per_m2": 20.2, "asymmetry": 0.0, "Vzz_axis": "along c"}, "Pt3": {"Vzz_1e21_V_per_m2": 12.6, "asymmetry": 0.07, "Vzz_axis": "at right angles to c"}, "In1": {"Vzz_1e21_V_per_m2": 7.55, "asymmetry": 0.0, "isotope": "115In", "quadrupole_coupling_size_MHz": 141, "highest_NQR_line_MHz": 23.5}, "In2": {"Vzz_1e21_V_per_m2": -5.66, "asymmetry": 0.14, "isotope": "115In", "quadrupole_coupling_size_MHz": 106, "highest_NQR_line_MHz": 17.6}, "Ge": {"Vzz_1e21_V_per_m2": -2.93, "asymmetry": 0.0, "isotope": "73Ge", "quadrupole_coupling_size_MHz": 13.9, "highest_NQR_line_MHz": 2.32}}}, "ground_state": {"method": "r²SCAN", "program": "dft", "energy_above_hull_meV_per_atom": 61, "magnetic_order": "none"}, "notes_on_the_results": {"notes": ["By Löwdin's projections in the DFT code, Pt1's d orbitals hold 9.17 electrons, and dxy + dx²−y² − (dxz + dyz)/2 − dz² is −0.06, with z along the axis of Vzz; Pt2's d orbitals hold 9.17 electrons, and dxy + dx²−y² − (dxz + dyz)/2 − dz² is −0.05, with z along the axis of Vzz; Pt3's d orbitals hold 9.07 electrons, and dxy + dx²−y² − (dxz + dyz)/2 − dz² is +0.01, with z along the axis of Vzz. These counts move charge from anions to cations, so they compare only between sites with like neighbours, and to about 0.03 electron. A positive imbalance makes Vzz more positive, but uneven p orbitals, which aren't counted, often outweigh it.", "The gradient at Pt1, Pt2 and Pt3 is what is left of large parts that cancel.", "At Ba, In1, In2 and Ge, a coarser mesh of k-points may change the gradient by up to a quarter, or by 0.04 × 10²¹ V/m² where it is small.", "We haven't compared a gradient at Pt1, Pt2 and Pt3 with measurement, so the known error doesn't cover it.", "Where the asymmetry is near 1, Vzz's sign and axis say little."]}, "run_times": {"this_property": ["r²SCAN single point with electric field gradients (10 atoms, 1,690 k-points): 74 s on 4 vCPUs (Intel Xeon).", "r²SCAN single point with electric field gradients on a coarser k-mesh as a check (10 atoms, 768 k-points): 48 s on 4 vCPUs (Intel Xeon).", "r²SCAN single point (10 atoms, 384 k-points): 52 s on 4 vCPUs (Intel Xeon).", "Together these used 12 vCPU-minutes."]}}